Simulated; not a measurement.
{"material": "Ba₀.₅Sr₀.₅TiO₃/PbSn₀.₂₅Ti₀.₇₅O₃ on PbSn₀.₂₅Ti₀.₇₅O₃(001)", "family": "junctions of perovskite oxides", "design": {"substrate": "PbSn0.25Ti0.75O3", "face": "001", "first": "Ba0.5Sr0.5TiO3", "second": "PbSn0.25Ti0.75O3"}, "junction": "Ba₀.₅Sr₀.₅TiO₃/PbSn₀.₂₅Ti₀.₇₅O₃ on PbSn₀.₂₅Ti₀.₇₅O₃(001)", "structure": "perovskite", "substrate": "PbSn₀.₂₅Ti₀.₇₅O₃", "face": "(001)", "method": {"program": "dft", "version": "0.2.0 for most permittivities and relaxations of superlattices", "settings": "PAW at 520 eV. Each layer is relaxed in r²SCAN as a strained bulk crystal. Its band edges are those of a dielectric-dependent hybrid, which is PBE0 with its share of exact exchange set once to the inverse of the layer's electronic permittivity in r²SCAN. r²SCAN adds the shifts from a finer k-mesh and from spin–orbit coupling. The potentials at the atoms of an r²SCAN superlattice line up the two layers, whose middles are held while the interfaces relax, and the barriers are the mean of its two interfaces'."}, "check_against_measurements": {"summary": "The barrier for holes was compared with five measured junctions (Schafranek et al., 2011; Treske et al., 2015; Baniecki et al., 2017; Kim et al., 2019; Hoffmann et al., 2026), which are too few for a verdict. Two of the five are photoemission values that their authors think 0.3 and 0.4 eV too small, and two more junctions were left out since laboratories disagree. Its mean error was 0.58 eV in a value, more than the measured values' mean size of 0.34 eV, and 0.43 eV in a change between two junctions, which beats predicting no change (0.73 eV) only through one of the five. Two barriers calculated as 1.1 eV were measured as 0.16 and 0.30 eV, and one calculated as −0.54 eV as 0.15 eV. HSE06, which hadn't been chosen beforehand, did better on the same five, with 0.37 eV in a value and 0.16 eV in a change. The barrier for electrons did worse than predicting no change, with a mean error of 1.2 eV on six junctions, whose values were derived from valence offsets and gaps, or from tunnelling fits that their authors call underestimates (Kim et al., 2017 and 2019; Cho et al., 2021). Alloys and the gaps are unchecked.", "properties": {"barrier for holes": {"bar": "missed, with too few cases, an error in a change of 0.43 eV, against a bar of 0.35 and 0.73 for predicting no change, and an error in a value of 0.58 eV, against a bar of 0.17", "least_change_taken_as_resolved": "0.75 eV"}}, "failed": {"barrier for electrons": "an error in a change of 0.83 eV, against a bar of 0.13 and 0.27 for predicting no change"}}, "warnings": "An alloy is one small ordered cell, the interfaces are undoped, and the atoms don't vibrate. Whether a layer could be grown, or would relax its strain, separate or take another structure, is untested. Each bulk layer keeps a centre of inversion, so a ferroelectric is calculated unpolarised. The superlattice's free planes can polarise. In five junctions with a titanate, barring their moves in the plane changed the r²SCAN line-up by up to 0.05 eV. Relaxed in the DFT code's r²SCAN, eleven alloys' lattice constants lay from 0.1% below to 0.8% above the interpolated ones, so an alloy's strains can be out by that much. Two B cations in equal amounts are in rock-salt order, whose gap may be far from a random alloy's. The layers share an AO plane at one interface and a BO₂ plane at the other, and the barriers are the mean of the two. Those planes leave no charge even where the cations' valences differ, so any electron gas is left out.", "definitions": "The barrier for electrons is the second layer's conduction edge less the first's, and that for holes is the first's valence edge less the second's. Of the four methods, the last is the result, and the only one that the check against measurements speaks of. The substrate only sets the lattice in the plane. Strain is positive under tension, against a lattice that in an alloy is interpolated linearly between calculated ones.", "barriers_from_the_first_layer_into_the_second_eV": {"r²SCAN": {"electrons": 0.022, "holes": -0.315}, "HSE06": {"electrons": 0.063, "holes": -0.587}, "dielectric-dependent hybrid": {"electrons": -0.025, "holes": -0.624}, "that hybrid with spin–orbit coupling": {"electrons": -0.048, "holes": -0.612}}, "calculated_alignment": "between straddling and staggered, as one barrier is under 0.1 eV", "layers": [{"material": "Ba₀.₅Sr₀.₅TiO₃", "is_an_ordered_model_of_an_alloy": true, "strains_along_the_cell_vectors_in_the_plane_percent": [0.48, 0.48], "principal_strains_in_the_plane_percent": [0.48, 0.48], "strain_along_the_growth_percent": -0.33, "mean_bonds_A": {"Ti–O": 1.979}, "mean_B_O_B_angles_degrees": {"in the plane": 178.2, "across the plane": 180.0}, "electronic_permittivity_r2scan": 5.86, "share_of_exact_exchange": 0.171, "orbitals_of_the_edges_r2scan": {"valence": {"O 2p": 1.0}, "conduction": {"Ti 3d": 0.999}}, "gap_eV": {"r²SCAN": 2.184, "HSE06": 3.246, "dielectric-dependent hybrid": 3.273, "that hybrid with spin–orbit coupling": 3.261}, "structure_before_relaxing_A": {"symbols": ["O", "O", "O", "O", "O", "O", "O", "O", "O", "O", "O", "O", "Ti", "Ti", "Ti", "Ti", "Ba", "Sr", "Ba", "Sr"], "cell": [[5.613, 0.0, 0.0], [0.0, 5.613, 0.0], [0.0, 0.0, 7.877177]], "positions": [[1.262925, 1.543575, -0.196924], [4.069425, 1.262925, 0.196924], [1.543575, 4.350075, -0.196924], [4.350075, 4.069425, 0.196924], [0.280657, 0.0, 1.969294], [2.525843, 2.8065, 1.969294], [1.262925, 1.543575, 4.135513], [4.069425, 1.262925, 3.741664], [1.543575, 4.350075, 4.135513], [4.350075, 4.069425, 3.741664], [-0.280657, 0.0, 5.907883], [3.087157, 2.8065, 5.907883], [0.0, 0.0, 0.0], [2.8065, 2.8065, 0.0], [0.0, 0.0, 3.938589], [2.8065, 2.8065, 3.938589], [2.8065, 0.0, 1.969294], [0.0, 2.8065, 1.969294], [2.8065, 0.0, 5.907883], [0.0, 2.8065, 5.907883]]}, "structure_after_relaxing_A": {"symbols": ["O", "O", "O", "O", "O", "O", "O", "O", "O", "O", "O", "O", "Ti", "Ti", "Ti", "Ti", "Ba", "Sr", "Ba", "Sr"], "cell": [[5.613, 0.0, 0.0], [0.0, 5.613, 0.0], [0.0, 0.0, 7.873545]], "positions": [[1.38153, 1.424975, 7.873376], [4.231832, 1.425329, 0.000466], [1.381168, 4.187671, 7.873079], [4.23147, 4.188025, 0.00017], [0.000408, -0.00023, 1.968386], [2.805955, 2.806605, 1.968386], [1.38153, 1.424975, 3.936942], [4.231832, 1.425329, 3.936307], [1.381168, 4.187671, 3.937239], [4.23147, 4.188025, 3.936603], [5.612592, 0.00023, 5.905159], [2.807045, 2.806395, 5.905159], [-0.0, 0.0, 0.0], [2.8065, 2.8065, 0.0], [-0.0, 0.0, 3.936773], [2.8065, 2.8065, 3.936773], [2.806514, -7.4e-05, 1.968386], [3.3e-05, 2.806528, 1.968386], [2.806486, 7.4e-05, 5.905159], [-3.3e-05, 2.806472, 5.905159]]}}, {"material": "PbSn₀.₂₅Ti₀.₇₅O₃", "is_an_ordered_model_of_an_alloy": true, "strains_along_the_cell_vectors_in_the_plane_percent": [0.0, 0.0], "principal_strains_in_the_plane_percent": [-0.0, -0.0], "strain_along_the_growth_percent": 0.17, "mean_bonds_A": {"Sn–O": 2.052, "Ti–O": 1.977}, "mean_B_O_B_angles_degrees": {"in the plane": 168.7, "across the plane": 171.1}, "electronic_permittivity_r2scan": 6.95, "share_of_exact_exchange": 0.144, "orbitals_of_the_edges_r2scan": {"valence": {"O 2p": 0.725, "Pb 6s": 0.27}, "conduction": {"Ti 3d": 0.998}}, "gap_eV": {"r²SCAN": 1.89, "HSE06": 2.722, "dielectric-dependent hybrid": 2.624, "that hybrid with spin–orbit coupling": 2.601}, "structure_before_relaxing_A": {"symbols": ["O", "O", "O", "O", "O", "O", "O", "O", "O", "O", "O", "O", "Sn", "Ti", "Ti", "Ti", "Pb", "Pb", "Pb", "Pb"], "cell": [[5.613, 0.0, 0.0], [0.0, 5.613, 0.0], [0.0, 0.0, 7.938]], "positions": [[1.262925, 1.543575, -0.19845], [4.069425, 1.262925, 0.19845], [1.543575, 4.350075, -0.19845], [4.350075, 4.069425, 0.19845], [0.280651, 0.0, 1.9845], [2.525849, 2.8065, 1.9845], [1.262925, 1.543575, 4.16745], [4.069425, 1.262925, 3.77055], [1.543575, 4.350075, 4.16745], [4.350075, 4.069425, 3.77055], [-0.280651, 0.0, 5.9535], [3.087151, 2.8065, 5.9535], [0.0, 0.0, 0.0], [2.8065, 2.8065, 0.0], [0.0, 0.0, 3.969], [2.8065, 2.8065, 3.969], [2.8065, 0.0, 1.9845], [0.0, 2.8065, 1.9845], [2.8065, 0.0, 5.9535], [0.0, 2.8065, 5.9535]]}, "structure_after_relaxing_A": {"symbols": ["O", "O", "O", "O", "O", "O", "O", "O", "O", "O", "O", "O", "Sn", "Ti", "Ti", "Ti", "Pb", "Pb", "Pb", "Pb"], "cell": [[5.613, 0.0, 0.0], [0.0, 5.613, 0.0], [-0.004532, -0.02646, 7.951357]], "positions": [[1.243194, 1.600573, 7.900473], [3.990806, 1.253814, 0.139112], [1.617662, 4.332726, 7.812245], [4.365274, 3.985967, 0.050884], [0.144295, -0.084146, 2.042259], [2.67688, 2.869668, 2.001653], [1.443973, 1.348769, 4.020914], [4.245681, 1.429765, 3.845081], [1.362787, 4.156775, 4.106276], [4.164495, 4.237771, 3.930443], [5.464173, 0.057686, 5.909098], [2.931587, 2.716872, 5.949704], [0.0, -0.0, 0.0], [2.8065, 2.8065, -0.0], [-0.002266, -0.01323, 3.975678], [2.804234, 2.79327, 3.975678], [2.795626, -0.027339, 2.046253], [0.008882, 2.807777, 2.028969], [2.812842, 0.000879, 5.905104], [-0.013414, 2.778763, 5.922388]]}}], "superlattice": {"thicknesses_A": {"Ba₀.₅Sr₀.₅TiO₃": 21.7, "PbSn₀.₂₅Ti₀.₇₅O₃": 25.8}, "atoms_held": [1, 3, 6, 8, 11, 14, 17, 20, 23, 26, 29, 31, 34, 36, 39, 42, 45, 48, 51, 53, 56, 59, 63, 66, 70, 73, 76, 79, 82, 85, 89, 92, 95, 98, 102, 105, 108, 111, 115, 118], "structure_before_relaxing_A": {"symbols": ["O", "O", "O", "O", "O", "O", "O", "O", "O", "O", "O", "O", "O", "O", "O", "O", "O", "O", "O", "O", "O", "O", "O", "O", "O", "O", "O", "O", "O", "O", "O", "O", "O", "Ti", "Ti", "Ti", "Ti", "Ti", "Ti", "Ti", "Ti", "Ti", "Ti", "Ti", "Ba", "Ba", "Ba", "Sr", "Sr", "Sr", "Ba", "Ba", "Sr", "Sr", "Sr", "O", "O", "O", "O", "O", "O", "O", "O", "O", "O", "O", "O", "O", "O", "O", "O", "O", "O", "O", "O", "O", "O", "O", "O", "O", "O", "O", "O", "O", "O", "O", "O", "O", "O", "O", "O", "O", "O", "O", "Sn", "Sn", "Sn", "Ti", "Ti", "Ti", "Ti", "Ti", "Ti", "Ti", "Ti", "Ti", "Ti", "Pb", "Pb", "Pb", "Pb", "Pb", "Pb", "Pb", "Pb", "Pb", "Pb", "Pb", "Pb", "Pb"], "cell": [[5.613, 0.0, 0.0], [0.0, 5.613, 0.0], [-0.014729, -0.085995, 47.494159]], "positions": [[1.366801, 1.33898, 47.49399], [1.38153, 1.424975, 7.873376], [1.38153, 1.424975, 15.746921], [4.231832, 1.425329, 7.874011], [4.231832, 1.425329, 15.747556], [1.366439, 4.101676, 47.493693], [1.381168, 4.187671, 7.873079], [1.381168, 4.187671, 15.746624], [4.23147, 4.188025, 7.873715], [4.23147, 4.188025, 15.74726], [0.000408, -0.00023, 1.968386], [0.000408, -0.00023, 9.841931], [0.000408, -0.00023, 17.715476], [2.805955, 2.806605, 1.968386], [2.805955, 2.806605, 9.841931], [2.805955, 2.806605, 17.715476], [1.38153, 1.424975, 3.936942], [1.38153, 1.424975, 11.810487], [1.38153, 1.424975, 19.684032], [4.231832, 1.425329, 3.936307], [4.231832, 1.425329, 11.809852], [4.231832, 1.425329, 19.683397], [1.381168, 4.187671, 3.937239], [1.381168, 4.187671, 11.810784], [1.381168, 4.187671, 19.684329], [4.23147, 4.188025, 3.936603], [4.23147, 4.188025, 11.810148], [4.23147, 4.188025, 19.683693], [-0.000408, 0.00023, 5.905159], [-0.000408, 0.00023, 13.778704], [2.807045, 2.806395, 5.905159], [2.807045, 2.806395, 13.778704], [2.807045, 2.806395, 21.652249], [0.0, 0.0, -0.0], [0.0, 0.0, 7.873545], [0.0, 0.0, 15.74709], [2.8065, 2.8065, 7.873545], [2.8065, 2.8065, 15.74709], [0.0, 0.0, 3.936773], [0.0, 0.0, 11.810318], [0.0, 0.0, 19.683863], [2.8065, 2.8065, 3.936773], [2.8065, 2.8065, 11.810318], [2.8065, 2.8065, 19.683863], [2.806514, -7.4e-05, 1.968386], [2.806514, -7.4e-05, 9.841931], [2.806514, -7.4e-05, 17.715476], [3.3e-05, 2.806528, 1.968386], [3.3e-05, 2.806528, 9.841931], [3.3e-05, 2.806528, 17.715476], [2.806486, 7.4e-05, 5.905159], [2.806486, 7.4e-05, 13.778704], [-3.3e-05, 2.806472, 5.905159], [-3.3e-05, 2.806472, 13.778704], [-3.3e-05, 2.806472, 21.652249], [1.246593, 1.620418, 23.589204], [1.242061, 1.593958, 31.540561], [1.237529, 1.567498, 39.491918], [3.989673, 1.247199, 23.7792], [3.985141, 1.220739, 31.730557], [3.980609, 1.194279, 39.681914], [3.990806, 1.253814, 0.139112], [1.621061, 4.352571, 23.500976], [1.616529, 4.326111, 31.452333], [1.611997, 4.299651, 39.40369], [4.364141, 3.979352, 23.690972], [4.359609, 3.952892, 31.642329], [4.355077, 3.926432, 39.593686], [4.365274, 3.985967, 0.050884], [0.143162, 5.522239, 25.682347], [0.13863, 5.495779, 33.633704], [0.134098, 5.469319, 41.585061], [2.675747, 2.863053, 25.641741], [2.671215, 2.836593, 33.593098], [2.666683, 2.810133, 41.544455], [1.44284, 1.342154, 27.661002], [1.438308, 1.315694, 35.612359], [1.433776, 1.289234, 43.563716], [4.244548, 1.42315, 27.485169], [4.240016, 1.39669, 35.436526], [4.235484, 1.37023, 43.387883], [1.361654, 4.15016, 27.746364], [1.357122, 4.1237, 35.697721], [1.35259, 4.09724, 43.649078], [4.163362, 4.231156, 27.570531], [4.15883, 4.204696, 35.521888], [4.154298, 4.178236, 43.473245], [5.467572, 0.077531, 21.597829], [5.46304, 0.051071, 29.549186], [5.458508, 0.024611, 37.500543], [5.453976, -0.001849, 45.4519], [2.930454, 2.710257, 29.589792], [2.925922, 2.683797, 37.541149], [2.92139, 2.657337, 45.492506], [-0.001133, -0.006615, 23.640088], [-0.005665, -0.033075, 31.591445], [-0.010197, -0.059535, 39.542802], [2.805367, 2.799885, 23.640088], [2.800835, 2.773425, 31.591445], [2.796303, 2.746965, 39.542802], [2.8065, 2.8065, 0.0], [-0.003399, -0.019845, 27.615766], [-0.007931, -0.046305, 35.567123], [-0.012463, -0.072765, 43.51848], [2.803101, 2.786655, 27.615766], [2.798569, 2.760195, 35.567123], [2.794037, 2.733735, 43.51848], [2.794493, -0.033954, 25.686341], [2.789961, -0.060414, 33.637698], [2.785429, 5.526126, 41.589055], [0.007749, 2.801162, 25.669057], [0.003217, 2.774702, 33.620414], [-0.001315, 2.748242, 41.571771], [2.816241, 0.020724, 21.593835], [2.811709, -0.005736, 29.545192], [2.807177, -0.032196, 37.496549], [2.802645, -0.058656, 45.447906], [5.598453, 2.772148, 29.562476], [5.593921, 2.745688, 37.513833], [5.589389, 2.719228, 45.46519]]}, "structure_after_relaxing_A": {"symbols": ["O", "O", "O", "O", "O", "O", "O", "O", "O", "O", "O", "O", "O", "O", "O", "O", "O", "O", "O", "O", "O", "O", "O", "O", "O", "O", "O", "O", "O", "O", "O", "O", "O", "Ti", "Ti", "Ti", "Ti", "Ti", "Ti", "Ti", "Ti", "Ti", "Ti", "Ti", "Ba", "Ba", "Ba", "Sr", "Sr", "Sr", "Ba", "Ba", "Sr", "Sr", "Sr", "O", "O", "O", "O", "O", "O", "O", "O", "O", "O", "O", "O", "O", "O", "O", "O", "O", "O", "O", "O", "O", "O", "O", "O", "O", "O", "O", "O", "O", "O", "O", "O", "O", "O", "O", "O", "O", "O", "O", "Sn", "Sn", "Sn", "Ti", "Ti", "Ti", "Ti", "Ti", "Ti", "Ti", "Ti", "Ti", "Ti", "Pb", "Pb", "Pb", "Pb", "Pb", "Pb", "Pb", "Pb", "Pb", "Pb", "Pb", "Pb", "Pb"], "cell": [[5.613, 0.0, 0.0], [0.0, 5.613, 0.0], [-0.014729, -0.085995, 47.494159]], "positions": [[1.370972, 1.268158, 47.487779], [1.38153, 1.424975, 7.873376], [1.415737, 1.439669, 15.744806], [4.231832, 1.425329, 7.874011], [4.268391, 1.423818, 15.750388], [1.37042, 4.047625, 47.481931], [1.381168, 4.187671, 7.873079], [1.413326, 4.190529, 15.737653], [4.23147, 4.188025, 7.873715], [4.272361, 4.201489, 15.742938], [-0.00412, -0.02573, 1.956532], [0.000408, -0.00023, 9.841931], [0.00669, -0.009813, 17.710857], [2.766816, 2.796143, 1.966253], [2.805955, 2.806605, 9.841931], [2.793197, 2.817375, 17.705112], [1.332459, 1.412056, 3.937134], [1.38153, 1.424975, 11.810487], [1.354532, 1.404462, 19.667816], [4.19142, 1.430571, 3.929588], [4.231832, 1.425329, 11.809852], [4.203428, 1.44911, 19.645058], [1.337734, 4.198741, 3.939808], [1.381168, 4.187671, 11.810784], [1.324829, 4.178626, 19.69299], [4.189785, 4.174344, 3.929692], [4.23147, 4.188025, 11.810148], [4.17184, 4.192912, 19.678188], [-0.013728, -0.001607, 5.906189], [-0.000408, 0.00023, 13.778704], [2.785228, 2.805296, 5.905523], [2.807045, 2.806395, 13.778704], [2.820594, 2.758851, 21.642198], [0.003062, 0.133, 0.003026], [0.0, 0.0, 7.873545], [-0.063576, -0.018926, 15.737389], [2.8065, 2.8065, 7.873545], [2.733303, 2.792576, 15.752069], [0.083829, 0.016508, 3.937697], [0.0, -0.0, 11.810318], [0.106317, 0.00083, 19.659519], [2.899417, 2.819079, 3.925066], [2.8065, 2.8065, 11.810318], [2.902685, 2.807852, 19.691203], [2.821474, 0.024133, 1.958622], [2.806514, -7.4e-05, 9.841931], [2.818898, -0.002998, 17.714171], [0.039513, 2.861573, 1.974524], [3.3e-05, 2.806528, 9.841931], [0.006996, 2.79837, 17.691277], [2.821792, 0.002508, 5.908281], [2.806486, 7.4e-05, 13.778704], [0.033512, 2.812659, 5.914829], [-3.3e-05, 2.806472, 13.778704], [0.038642, 2.809722, 21.579586], [1.267986, 1.614214, 23.596674], [1.242061, 1.593958, 31.540561], [1.280348, 1.514546, 39.491742], [4.020199, 1.263021, 23.679628], [3.985141, 1.220739, 31.730557], [3.977324, 1.173198, 39.634731], [4.21647, 1.354902, 0.013481], [1.643856, 4.358281, 23.55468], [1.616529, 4.326111, 31.452333], [1.575895, 4.244325, 39.427415], [4.396572, 3.964923, 23.59825], [4.359609, 3.952892, 31.642329], [4.353276, 3.910619, 39.572433], [4.22301, 4.127488, 0.022602], [0.168869, 5.527964, 25.671006], [0.13863, 5.495779, 33.633704], [0.036939, 5.390116, 41.601884], [2.862165, 2.876165, 25.634002], [2.671215, 2.836593, 33.593098], [2.742151, 2.667775, 41.565085], [1.492539, 1.372011, 27.620395], [1.438308, 1.315694, 35.612359], [1.394774, 1.24276, 43.567632], [4.296338, 1.402589, 27.532443], [4.240016, 1.39669, 35.436526], [4.163935, 1.219171, 43.501974], [1.505726, 4.206012, 27.69101], [1.357122, 4.1237, 35.697721], [1.367231, 4.050045, 43.598111], [4.297695, 4.187651, 27.594622], [4.15883, 4.204696, 35.521888], [4.209937, 4.031777, 43.526551], [5.501245, 0.033407, 21.595698], [5.634248, 0.033299, 29.543369], [5.458508, 0.024611, 37.500543], [5.551538, -0.181865, 45.511257], [2.969033, 2.740866, 29.589632], [2.925922, 2.683797, 37.541149], [2.815897, 2.605343, 45.515502], [0.004546, -0.011824, 23.632133], [-0.005665, -0.033075, 31.591445], [-0.014348, -0.051717, 39.553179], [2.771529, 2.783969, 23.613891], [2.800835, 2.773425, 31.591445], [2.787046, 2.768851, 39.51862], [2.813757, 2.928514, -0.0228], [-0.12325, -0.01327, 27.609363], [-0.007931, -0.046305, 35.567123], [-0.004491, 0.050239, 43.567811], [2.684807, 2.765086, 27.613256], [2.798569, 2.760195, 35.567123], [2.776615, 2.876968, 43.51683], [2.646959, -0.10388, 25.677357], [2.789961, -0.060414, 33.637698], [2.809407, 5.788949, 41.584886], [-0.238701, 2.806339, 25.62812], [0.003217, 2.774702, 33.620414], [-0.052676, 2.923317, 41.608414], [2.92896, 0.025057, 21.627788], [2.642593, -0.051855, 29.55146], [2.807177, -0.032196, 37.496549], [2.816945, 0.190229, 45.489999], [5.446829, 2.776567, 29.555584], [5.593921, 2.745688, 37.513833], [5.601824, 2.981766, 45.545826]]}}, "run_times": ["r²SCAN relaxation of a strained layer in the DFT code, 4 runs (20 atoms): 30 to 207 s each on 16 vCPUs (Intel Xeon).", "r²SCAN bands and permittivity of a strained layer in the DFT code, 2 runs (20 atoms): 112 to 220 s each on 16 vCPUs (Intel Xeon).", "r²SCAN, HSE06, dielectric-dependent hybrid and spin–orbit levels of a strained layer in the DFT code, 2 runs (20 atoms): 202 to 225 s each on 16 vCPUs (Intel Xeon).", "r²SCAN relaxation of the superlattice (120 atoms): 372 s on 16 vCPUs (Intel Xeon)."]}